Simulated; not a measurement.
{"formula": "NaC3H2O3N3·H2O", "space_group": "P-1", "property": "effective masses", "method": {"name": "r²SCAN+rVV10 without spin–orbit coupling or phonons, as the bare bands' conductivity masses, averaged over each edge's carriers at 300 K", "program": "The DFT code and BoltzTraP2 26.3.1"}, "notes": ["The layers lie in the ab plane.", "A carrier's mass is the harmonic mean over directions.", "The distance to the next band is the least at one k-point, among the states within 0.1 eV of the edge.", "Values are capped at 50 mₑ. A heavier mass is only rough, and the interpolation's noise can make it far too light.", "Coordinates of k are in the reciprocal axes of the conventional cell.", "The remaining notes are on the crystal's structure and ground state.", "The gap in r²SCAN+rVV10 is typically 20 to 30% too narrow, by our tests."], "caution": "Some of these results are doubtful; see the notes after them.", "values": {"electron_mass_mₑ": 6.5, "electron_masses_by_direction_mₑ": {"along a": 2.7, "normal to the ab plane": 12, "along b": "over 50"}, "electron_mass_within_layers_mₑ": 5.3, "electron_density_of_states_mass_mₑ": 7.3, "effective_density_of_conduction_states_at_300_K_per_cm3": 4.9e+20, "conduction_bottom_at": "zone-boundary point k = (0, 0.5, 0)", "distance_to_the_next_conduction_band_eV": 0.11, "hole_mass_mₑ": 18, "hole_masses_by_direction_mₑ": {"at 9° from [11−1]": 12, "at 10° from the normal to the bc plane": 20, "at 10° from [011]": 31}, "hole_mass_within_layers_mₑ": 20, "hole_density_of_states_mass_mₑ": 18, "effective_density_of_valence_states_at_300_K_per_cm3": 1.9e+21, "valence_top_at": "near k = (0.14, 0.17, −0.03)", "distance_to_the_next_valence_band_eV": 0.01}, "structure": {"cell": {"a": 3.474, "b": 9.087, "c": 9.129, "alpha": 91.43, "beta": 100.48, "gamma": 91.43}, "sites": [["Na", "2i", 0.1708, 0.3786, 0.3697], ["C", "2i", 0.1945, 0.9934, 0.3028], ["C", "2i", 0.2491, 0.7309, 0.3431], ["C", "2i", 0.3859, 0.8227, 0.1233], ["O", "2i", 0.1244, 0.1184, 0.346], ["O", "2i", 0.2297, 0.6328, 0.4349], ["O", "2i", 0.3999, 0.5825, 0.7946], ["O", "2i", 0.492, 0.8097, 0.0009], ["N", "2i", 0.1613, 0.8726, 0.3852], ["N", "2i", 0.3094, 0.9644, 0.1712], ["N", "2i", 0.3528, 0.7078, 0.2104], ["H", "2i", 0.0749, 0.8839, 0.4869], ["H", "2i", 0.3633, 0.0515, 0.1059], ["H", "2i", 0.4831, 0.4821, 0.8189], ["H", "2i", 0.451, 0.6443, 0.8854]], "relaxed_in": "r²SCAN+rVV10", "starting_structure": "a measured one from the Crystallography Open Database"}, "ground_state": {"method": "r²SCAN+rVV10", "program": "dft", "energy_above_hull_meV_per_atom": 5, "magnetic_order": "none"}, "notes_on_the_results": {"notes": ["Electrons, whose edge lies at the zone-boundary point k = (0, 0.5, 0): 2.72 mₑ along a, 12.1 normal to the ab plane and 100 along b, with a harmonic mean of 6.53. Within the layers the mass runs from 2.72 mₑ along a to 100 along b, with a harmonic mean of 5.30, or 5.17 with the heavier counted as 50. Their density-of-states mass, with all bands and valleys, is 7.30 mₑ. At the edge's own wavevector, the next band lies 0.25 eV higher. Among the states within 0.1 eV of the edge, that vertical distance falls to about 0.11 eV.", "HSE06 puts the valence top at zone-boundary point k = (0, 0.5, 0), so the holes' masses may differ from these.", "The remaining notes are on the crystal's structure and ground state.", "Its volume ends 5% smaller than in the measured structure from which it began. The calculation leaves out thermal and zero-point expansion."], "on_the_method": {"known_error": "We have no test on bands as narrow as its electrons' and holes', whose masses depend strongly on the functional, and whose real carriers often hop as small polarons."}}, "run_times": {"this_property": ["r²SCAN+rVV10 single point with band energies, 5 runs (30 atoms, 40 k-points): from 7 s (bands at 2 k-points) to 20 s (bands at 320 k-points) on 16 vCPUs (AMD EPYC), summing to 79 s.", "BoltzTraP2, band interpolation and Boltzmann transport (30 atoms, 10 bands, 367 irreducible k-points): 4 s on 4 vCPUs (AMD EPYC).", "Together these used 21 vCPU-minutes."]}}